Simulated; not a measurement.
{"material": "amorphous C₅₆Si₄₄ at 2.537 g/cm³", "nominal_atomic_percent": {"C": 56.0, "Si": 44.0}, "how_its_cells_were_made": "Learned potentials (NEPs) cooled 6 melts of about 100 atoms (starting temperature 3700 to 4000 K) at 8.1 to 35 K/ps, at the stated density. Of several coolings of each, the amorphous one of lowest energy was annealed by the learned potential PET-MAD. The amorphous ones were 6 from the NEP fitted to PBEsol. VASP, in r²SCAN+rVV10 without spin, then relaxed each glass's atoms at 0 K. Springs hindered gas molecules from forming while it was hot. The density is an input. So fast a quench leaves far more dangling bonds than a real film has, and the composition may really crystallise or unmix.", "cell": "Number 4 of 6. One cell's values scatter about the glass's.", "atoms_in_the_cell": {"C": 56, "Si": 44}, "structure": {"method": "A learned potential's quench, last relaxed in r²SCAN+rVV10 by our DFT code.", "cubic_cell_side_angstrom": 10.77, "positions_angstrom": {"C": [[1.96, 6.82, 4.19], [7.26, 0.8, 3.27], [5.55, 10.37, 0.75], [4.14, 5.64, 9.31], [9.48, 2.8, 4.27], [9.87, 7.64, 5.9], [7.56, 4.81, 6.27], [3.56, 8.3, 7.9], [9.23, 1.99, 8.22], [3.16, 6.27, 1.51], [1.27, 6.86, 9.74], [5.74, 7.29, 6.93], [0.94, 9.66, 4.52], [4.97, 3.51, 0.92], [9.51, 6.4, 0.8], [0.77, 4.24, 2.46], [7.95, 3.89, 0.43], [8.38, 3.76, 1.91], [2.52, 5.57, 6.91], [4.67, 3.48, 7.01], [3.13, 4.14, 3.88], [2.77, 10.54, 2.69], [10.54, 0.98, 2.38], [4.35, 7.89, 6.53], [9.8, 4.88, 8.71], [6.59, 9.53, 5.25], [4.49, 4.34, 3.89], [6.93, 2.89, 8.85], [7.3, 6.39, 9.21], [8.77, 7.46, 6.77], [3.99, 2.82, 6.04], [6.52, 8.71, 3.84], [1.49, 0.21, 10.23], [4.56, 8.39, 9.2], [9.63, 9.29, 10.37], [3.59, 10.7, 5.78], [5.97, 6.36, 1.21], [9.21, 8.94, 2.8], [3.8, 8.38, 10.71], [1.99, 3.32, 8.63], [7.08, 7.27, 4.07], [2.99, 0.17, 9.3], [1.27, 4.8, 6.29], [0.78, 9.83, 7.59], [7.25, 4.2, 3.04], [9.67, 5.77, 3.94], [4.94, 5.56, 4.5], [7.38, 10.01, 8.27], [6.71, 1.56, 6.28], [9.45, 0.04, 5.31], [5.02, 8.88, 3.33], [10.14, 2.4, 7.29], [1.3, 1.89, 4.79], [1.06, 8.63, 1.55], [5.66, 1.29, 3.38], [6.84, 9.85, 0.75]], "Si": [[9.89, 5.05, 2.17], [2.61, 6.72, 8.48], [2.12, 1.75, 9.38], [8.49, 4.34, 4.58], [4.65, 10.62, 2.48], [2.65, 10.0, 7.58], [10.64, 9.47, 6.04], [4.42, 5.26, 0.44], [10.51, 6.05, 9.99], [6.4, 6.17, 5.58], [5.6, 3.17, 2.72], [4.98, 1.33, 5.41], [0.36, 6.17, 5.16], [10.21, 10.34, 3.62], [8.92, 7.48, 4.03], [3.41, 6.53, 5.5], [4.4, 10.0, 10.09], [5.58, 6.82, 8.76], [1.31, 10.61, 1.39], [7.51, 1.06, 7.96], [0.39, 2.61, 3.28], [7.6, 0.37, 5.1], [6.4, 5.9, 2.95], [0.42, 3.91, 7.77], [8.75, 1.98, 2.73], [2.19, 7.55, 0.43], [3.47, 4.37, 8.11], [2.18, 5.39, 2.84], [7.16, 8.7, 6.91], [6.52, 3.31, 7.04], [1.8, 8.59, 3.3], [4.69, 9.28, 5.25], [6.33, 3.27, 10.55], [2.28, 3.32, 5.39], [7.52, 9.75, 2.54], [10.27, 1.72, 5.56], [4.6, 7.65, 1.57], [7.91, 9.49, 9.93], [10.02, 8.3, 1.17], [0.22, 9.91, 9.3], [8.7, 3.41, 9.44], [8.39, 5.86, 7.81], [2.22, 0.25, 4.48], [7.63, 5.94, 0.17]]}}, "density": {"method": "It's an input.", "g_per_cm3": 2.54}, "pressure": {"method": "The static pressure at that density, in r²SCAN+rVV10 by our DFT code.", "known_error": "It was within 1.5 GPa of VASP's in 19 films. It depends on the quench, and isn't a prediction of a deposited film's stress.", "caution": "Some of these results are doubtful; see the notes after them.", "gpa": -11.7, "notes_on_the_results": {"caution": ["At this density the quenched network is strongly stretched, so the values below aren't those of a film that is free of stress."]}}, "thermal_conductivity": {"method": "Calculated by the harmonic theory of Allen and Feldman, in r²SCAN+rVV10 without spin, by our plane-wave PAW DFT code. That relaxed the cell's atoms again at its volume, to 0.003 eV/Å, and found its force constants by perturbation theory, at 500 eV and the k-point (¼, ¼, ¼). They were interpolated to 4×4×4 wavevectors. The long-ranged forces of the Born charges are left out in this cell, where the filled and empty levels at that k-point, which may be a defect's, lie within 0.5 eV, and the levels there are smeared by 0.05 eV. A mode's diffusivity sums its couplings to the others by the heat flux, and we gave that sum's delta function a Gaussian's standard deviation of 1.7 meV, which is four spacings of the lower half of the modes. The modes have Bose–Einstein statistics, and the structure is frozen at every temperature. Anharmonicity, the long free paths of sound waves, any electrons' heat and a film's interfaces are left out.", "known_error": "It failed its check, and can read far too low. For 17 films of silicon nitride, silicon and carbon at room temperature, it gave a median 0.7 of the measured value, and 0.4 to 1.0 for eight in ten. It told them apart no better than one constant does. Hydrogenated silicon came out at a third of the measured value, and a bulk diamond-like carbon at under a tenth. Three carbon films read 0.8 to 1.5 at room temperature, and 0.4 to 0.9 at 100 K.", "cautions": ["Some of these results are doubtful; see the notes after them."], "at_300_k_w_per_m_k": 1.21, "along_x_y_and_z_at_300_k_w_per_m_k": [1.29, 1.05, 1.28], "by_temperature_w_per_m_k": {"100 K": 0.493, "150 K": 0.779, "200 K": 0.979, "250 K": 1.11, "300 K": 1.21, "400 K": 1.32, "500 K": 1.38, "600 K": 1.41}, "notes_on_the_results": {"cautions": ["In this cell, halving or doubling the Gaussian changes the value at 300 K by 12%.", "In this cell, halving or doubling the Gaussian changes the value at 100 K by 26%."]}}, "run_times": ["r²SCAN+rVV10 relaxation, perturbation theory and Allen–Feldman sums in our DFT code (100 atoms): 504 s on 16 vCPUs (AMD EPYC)."]}